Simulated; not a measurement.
{"molecule": "Pt(acac)2", "what": "The cross section and rate for the ionisation of bis(acetylacetonato)platinum by electrons, with its polarisability, in the gas", "formula": "C10H14O4Pt", "ligands": {"acac": "acetylacetonato"}, "about": "Each species is calculated as one molecule in vacuum, in its lowest form found. Molecules are chosen to fill series, and some have never been made.", "series": ["The ions of M(acac)2, in the gas", "The ions of Pt(acac)X, in the gas", "The ions of PtX2, in the gas", "The ions of PtH₂₋ₙ(acac)ₙ, in the gas", "The ions of PtF₂₋ₙ(acac)ₙ, in the gas", "The ions of Pt(OH)₂₋ₙ(acac)ₙ, in the gas"], "method": {"structure": "The lowest form found of the neutral, a singlet, from starts that the learned potential OrbMol-v2 proposed. It was relaxed in ωB97X-D3(BJ), in PySCF.", "cross_section": "The binary-encounter-Bethe (BEB) model of Kim and Rudd (Phys. Rev. A 50, 3954), a formula with no fitted constant, on the binding and kinetic energies of Hartree–Fock orbitals from PySCF 2.15.1. Those are in def2-TZVP. The level with the largest share (84%) of the orbital that ωB97X-D3(BJ)'s ion lacks is moved to ωB97M-V's vertical ionisation energy, as is any that lies above that, and the others keep Hartree–Fock's energies, which are often too deep. The rates depend strongly on those levels, so they're rougher than the peak. It's the total over all the ions that a collision gives, but leaves out excitation followed by autoionisation. Orbitals of like energies are listed together. Atoms beyond Ne have that basis uncontracted, and SBKJC core potentials, after Huo and Kim (Chem. Phys. Lett. 319, 576). Ionisation from those cores is left out.", "on_G₀W₀'s_levels": "The same sum, on ωB97X-D3(BJ)'s orbitals in that basis, with their binding energies from PySCF's G₀W₀ (density-fitted, by analytic continuation), and with no level moved. Each estimates a band of the photoelectron spectrum, without spin–orbit coupling, though beyond about 20 eV a real band often breaks up into satellites. Levels that DFT puts deeper than 40 eV only keep DFT's energies, and are marked so. A level's make-up is Löwdin's, in the free atoms' orbitals.", "dipole_and_polarisability": "ωB97M-V without its VV10 term, in PySCF, with all electrons in x2c-TZVPPall and diffuse functions. The polarisability is the electronic part alone, from the dipole in small static fields."}, "checks_against_measurements": ["On 1 measured peak cross section of a transition metal's compound, BEB on Hartree–Fock's levels is off by 0.30 Å² (2.0%), but that is too few to judge. BEB on G₀W₀'s levels is off by 9.7%.", "The rates, and the cross sections away from the peak, aren't checked.", "On 23 measured first photoelectron bands of transition metals' compounds (mostly closed shells), G₀W₀ is off by a mean of 0.25 eV (2.6%) and at most 0.7 eV, which passes the limit of 5% that was set beforehand. Their deeper levels aren't checked.", "On 16 measured polarisabilities (of hydrides, halides, three metallocenes and OsO4), ωB97M-V is off by a mean of 0.31 Å³ (3.6%), which passes the limit of 6% that was set beforehand, as do its trends. It had no case like this one, so this counts as unchecked."], "vertical_ionisation_energy_eV": {"ωB97M-V": 7.69, "PBE0-D3(BJ)": 7.35, "r²SCAN-D4": 7.1, "B2GP-PLYP-D3(BJ)": 7.5}, "Hartree–Fock_orbitals_[binding_eV,kinetic_eV,electrons]": [[8.7, 48.9, 2, "moved to the ionisation energy"], [9.3, 36.4, 2], [9.8, 56.3, 2], [10.3, 66.7, 2], [11.0, 55.7, 2], [11.2, 72.8, 2], [11.6, 59.5, 2], [12.6, 56.9, 4], [13.8, 48.7, 2], [14.1, 50.1, 2], [14.5, 40.6, 4], [14.7, 38.4, 2], [14.9, 32.7, 4], [15.0, 46.8, 2], [15.3, 30.1, 4], [15.7, 38.8, 2], [16.2, 31.5, 2], [16.3, 51.1, 2], [16.4, 35.9, 2], [16.6, 45.2, 2], [16.8, 33.9, 4], [18.0, 36.8, 2], [18.4, 39.1, 2], [18.7, 49.9, 2], [19.2, 49.1, 2], [19.5, 55.1, 2], [21.1, 51.4, 2], [22.0, 47.6, 4], [26.0, 37.6, 4], [27.6, 40.2, 4], [28.9, 44.7, 4], [37.6, 70.4, 8], [70.5, 63.9, 6], [120.6, 49.0, 2], [306.6, 435.9, 20], [559.4, 794.4, 8]], "BEB_cross_section_Å²": {"8 eV": 0.0554, "10 eV": 0.551, "12 eV": 1.66, "15 eV": 4.0, "20 eV": 10.3, "30 eV": 20.7, "50 eV": 30.3, "70 eV": 33.0, "100 eV": 33.0, "200 eV": 27.2, "500 eV": 16.5, "1000 eV": 10.1}, "its_peak": {"eV": 83, "Å²": 33.3}, "BEB_rate_coefficient_for_Maxwellian_electrons_m³_per_s": {"kT = 2 eV": {"value": 9.3e-16, "with_the_methods'_highest_and_lowest_ionisation_energies": [9.3e-16, 1.1e-15]}, "kT = 3 eV": {"value": 6.4e-15, "with_the_methods'_highest_and_lowest_ionisation_energies": [6.4e-15, 7.2e-15]}, "kT = 5 eV": {"value": 4e-14, "with_the_methods'_highest_and_lowest_ionisation_energies": [4e-14, 4.2e-14]}, "kT = 10 eV": {"value": 2.1e-13, "with_the_methods'_highest_and_lowest_ionisation_energies": [2.1e-13, 2.2e-13]}}, "on_G₀W₀'s_levels": {"G₀W₀_levels_[binding_eV,kinetic_eV,electrons,make-up]": [[7.7, 59.9, 2, "34% O 2p, 33% Pt 5d"], [8.2, 56.4, 2, "72% Pt 5d"], [8.3, 64.0, 2, "77% Pt 5d"], [8.8, 70.8, 2, "74% Pt 5d"], [8.9, 40.7, 2, "63% C 2p, 32% O 2p"], [9.5, 48.6, 2, "53% Pt 5d, 41% C 2p"], [10.0, 62.5, 2, "65% O 2p, 30% C 2p"], [10.8, 61.7, 2, "74% O 2p"], [11.2, 58.7, 2, "41% C 2p, 39% O 2p"], [12.3, 51.0, 4, "46% O 2p, 27% C 2p"], [13.0, 44.3, 2, "38% O 2p, 28% C 2p"], [13.2, 39.0, 4, "40% C 2p, 30% O 2p"], [13.6, 49.5, 2, "44% C 2p, 31% O 2p"], [13.8, 35.0, 4, "54% C 2p, 32% H 1s"], [14.3, 31.0, 4, "56% C 2p, 34% H 1s"], [14.4, 39.1, 2, "50% C 2p, 25% H 1s"], [14.4, 48.7, 2, "51% C 2p, 35% O 2p"], [14.7, 44.6, 2, "51% C 2p, 35% O 2p"], [15.0, 33.0, 6, "55% C 2p, 23% O 2p"], [15.2, 33.6, 2, "56% C 2p, 25% O 2p"], [16.2, 36.8, 4, "52% C 2p, 20% O 2p"], [16.6, 50.5, 2, "47% O 2p, 38% C 2p"], [17.0, 49.4, 2, "40% C 2p, 37% O 2p"], [17.2, 56.0, 2, "38% O 2p, 21% C 2p"], [18.5, 51.8, 2, "50% O 2p"], [19.3, 48.3, 4, "34% C 2p, 27% C 2s"], [22.6, 38.6, 4, "44% C 2s, 30% C 2p"], [23.9, 41.2, 4, "48% C 2s, 22% C 2p"], [24.6, 45.5, 4, "55% C 2s, 21% C 2p"], [31.6, 71.2, 8, "58% O 2s"], [62.9, 64.5, 6, "99% Pt 5p", "DFT's"], [108.8, 50.2, 2, "99% Pt 5s", "DFT's"], [280.5, 435.4, 20, "99% C 1s", "DFT's"], [523.3, 793.8, 8, "100% O 1s", "DFT's"]], "BEB_cross_section_Å²": {"8 eV": 0.0492, "10 eV": 1.2, "12 eV": 3.11, "15 eV": 6.85, "20 eV": 15.2, "30 eV": 27.3, "50 eV": 37.6, "70 eV": 40.1, "100 eV": 39.4, "200 eV": 31.9, "500 eV": 19.1, "1000 eV": 11.7}, "its_peak": {"eV": 78, "Å²": 40.2}, "BEB_rate_coefficient_for_Maxwellian_electrons_m³_per_s": {"kT = 2 eV": 1.6e-15, "kT = 3 eV": 1.1e-14, "kT = 5 eV": 5.9e-14, "kT = 10 eV": 2.8e-13}, "agreement": "Its first level, at 7.68 eV, is 1% below ωB97M-V's vertical ionisation energy without its spin–orbit shift. Its peak is 21% above that on Hartree–Fock's levels, and its rate at kT = 3 eV is 64% above theirs."}, "in_ωB97M-V": {"dipole_moment_D": 0.0, "mean_polarisability_Å³": 27.2}, "atoms_in_ωB97X-D3(BJ)_Å": "Pt 0.000 0.000 0.000; C -0.218 0.030 4.250; C -0.479 -0.385 2.823; O 0.147 0.311 1.959; C -1.351 -1.454 2.560; C -1.692 -1.954 1.291; C -2.649 -3.115 1.180; O -1.269 -1.522 0.170; H -0.761 -0.591 4.973; H -0.513 1.083 4.376; H 0.863 -0.033 4.450; H -1.805 -1.944 3.421; H -2.151 -3.939 0.647; H -2.995 -3.468 2.160; H -3.515 -2.808 0.573; C 2.654 3.111 -1.180; C 1.696 1.951 -1.291; O 1.270 1.521 -0.170; C 1.356 1.450 -2.559; C 0.482 0.382 -2.823; C 0.222 -0.034 -4.250; O -0.148 -0.311 -1.959; H 3.012 3.454 -2.159; H 3.511 2.810 -0.559; H 2.150 3.942 -0.662; H 1.814 1.936 -3.420; H -0.857 0.044 -4.454; H 0.503 -1.090 -4.373; H 0.776 0.579 -4.972", "run_times": ["ωB97X-D3(BJ) relaxations of a neutral species, with its vibrations, and its single points in four functionals and with spin–orbit coupling, and its ions at that structure, its Hartree–Fock orbitals and its dipole in small fields, in PySCF (29 atoms): 4,004 s on 16 vCPUs (AMD EPYC).", "ωB97X-D3(BJ) single points of a neutral and its cation, with the neutral's Hartree–Fock orbitals and G0W0 levels, in PySCF (29 atoms): 964 s on 32 vCPUs (AMD EPYC)."]}